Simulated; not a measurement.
{"formula": "Co2WAl", "space_group": "P4/mmm", "property": "altermagnetism and spin splitting", "method": {"name": "r²SCAN", "program": "dft", "known_error": "Its classing of a given order agreed with a second analysis for all 137 antiferromagnets in our tests, so it is as sure as the calculated order and structure."}, "notes": ["In the calculated order, spins are opposed in all of the Co–Co pairs at 2.76 Å and in none at 3.04 Å. The real crystal's pattern can be another.", "The values leave out spin–orbit coupling.", "The remaining notes are on the crystal's structure and ground state.", "r²SCAN puts the magnetic metals Cr, Fe and Co too low in energy beside many of their compounds, so one that has been made can seem unstable, most of all where that element is among its competing phases.", "r²SCAN can give a metal moments that are too large, or that the real one lacks, and can choose the wrong order."], "structure": {"cell": {"a": 2.757, "c": 6.514}, "sites": [["Co", "2g", 0, 0, 0.267], ["W", "1c", 0.5, 0.5, 0], ["Al", "1d", 0.5, 0.5, 0.5]], "relaxed_in": "r²SCAN", "starting_structure": "a calculated one from the Alexandria database"}, "values": {"is_altermagnet": false, "largest_spin_moment_within_a_sphere_μB": 1.17}, "ground_state": {"method": "r²SCAN", "program": "dft", "energy_above_hull_meV_per_atom": 65, "magnetic_order": "antiferromagnetic"}, "notes_on_the_results": {"notes": ["It isn't an altermagnet, since a translation takes one spin's atoms to the other's, which makes the two spins' bands the same at every k-point. None of the orders that were searched is one."]}}